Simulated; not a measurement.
{"formula": "C5H6AgClN2O4", "space_group": "P-1", "property": "relaxed structure and formation energy", "method": {"name": "r²SCAN+rVV10", "program": "dft", "known_error": "On molecular and organic crystals with hydrogen in our tests, none with a Hubbard U, it put 14 formation energies 0.1 eV per atom below their measured enthalpies, and made volumes 5% too small, on average. Its competing phases and elements may have used any of our builds. Put on one zero, their energies agreed within 0.13 meV per atom in nine of ten, but about one magnetic run in fifty ended in another state."}, "notes": ["The hull is built from a list of measured and predicted phases of these elements, in the same method. Most of those were relaxed by a learned potential and then loosely by DFT, which in a few left the potential's cell as it was.", "In our tests the cohesive energies of 22 transition metals missed by 0.4 eV per atom on average, and a compound carries its elements' errors in proportion.", "The formation energy leaves out zero-point energy, which matters with so much hydrogen, and in our tests those of compounds rich in N–H bonds lay 0.06 to 0.19 eV per atom below their measured enthalpies.", "An organic compound can lie far above the hull and still keep, since its bonds change only over high barriers.", "The groups are judged by their atoms' distances, and leave out bonds to metals.", "A label such as Ag1 counts that element's sites, in the structure's order.", "The formation energy is relative to fcc Ag, graphite, O₂ molecules, N₂ molecules, H₂ molecules and Cl₂ molecules.", "Our list of phases has no other structure of this formula, so none was compared.", "r²SCAN+rVV10 puts Cu's and Ag's filled d levels too high, so such a compound's gap is typically 0.6 to 1.1 eV too narrow, and can close."], "values": {"formation_energy_eV_per_atom": -0.105, "energy_above_hull_meV_per_atom": 631, "cohesive_energy_eV_per_atom": 4.21, "band_gap_eV": 3.03, "gap_is_direct": false, "least_direct_gap_eV": 3.06, "density_g_per_cm3": 2.47, "volume_Å3_per_atom": 10.68, "magnetic_order": "none", "covalent_groups_of_non_metals_per_formula_unit": {"C5H6N2": 1, "ClO4": 1}, "dimensions_of_bonding": 1, "is_polar": false, "nearest_neighbours_Å": {"N–H": 1.02, "C–H": 1.08, "C–N": 1.35, "O–Cl": 1.45, "Ag–N": 2.13}, "neighbours": {"Ag1": "2 N at 2.25 Å (180° apart) and 4 O (2 at 2.63 and 2 at 2.76 Å) [AgN₂O₄ octahedron, uneven bonds, angles 76 to 104°; 2 more O at 3.31 Å]", "Ag2": "2 N at 2.13 Å (180° apart) and 2 O at 2.87 Å [AgN₂O₂, flat, with angles of 88, 92 and 180°]", "C1 and C2": "1 H at 1.08 Å and 2 C at 1.38 to 1.40 Å (C–C–C 119°)", "C3": "1 N at 1.39 Å and 2 C at 1.40 Å", "C4 and C5": "1 H at 1.08 Å, 1 N at 1.35 Å and 1 C at 1.38 Å (N–C–C 123°)", "O1, O2 and O3": "1 Cl at 1.45 to 1.46 Å and 1 Ag at 2.63 to 2.87 Å (Cl–O–Ag 111 to 136°)", "O4": "1 Cl at 1.45 Å", "N1": "2 C at 1.35 Å (118° apart) and 1 Ag at 2.13 Å", "N2": "2 H at 1.02 Å (111° apart), 1 C at 1.39 Å and 1 Ag at 2.25 Å (C–N–Ag 110°)", "H1, H2, H3 and H4": "1 C at 1.08 Å", "H5": "1 N at 1.02 Å, facing 1 O at 1.96 Å (N–H···O 161°)", "H6": "1 N at 1.02 Å, facing 1 O at 2.09 Å (N–H···O 137°)", "Cl": "4 O (3 at 1.45 and 1 at 1.46 Å)"}, "shortest_distances_of_other_pairs_Å": {"Ag–C": 3.02}, "lowest_mixture_of_other_formulas": [{"formula": "NH4Cl", "space_group": "P-43m", "share_of_atoms": 0.316, "formation_energy_eV_per_atom": -0.706, "structure_is_from": "the Materials Project"}, {"formula": "CO2", "space_group": "Pa-3", "share_of_atoms": 0.197, "formation_energy_eV_per_atom": -1.384, "structure_is_from": "the Materials Project"}, {"formula": "C3H3O3N3", "space_group": "C2/c", "share_of_atoms": 0.158, "formation_energy_eV_per_atom": -0.711, "structure_is_from": "the Materials Project"}, {"formula": "C", "share_of_atoms": 0.145}, {"formula": "NH4HCO3", "space_group": "Pccn", "share_of_atoms": 0.132, "formation_energy_eV_per_atom": -0.965, "structure_is_from": "the Materials Project"}, {"formula": "Ag", "share_of_atoms": 0.053}], "energy_above_that_mixture_meV_per_atom": 631}, "measured": ["Measured at 113 K: a = 5.072 Å, b = 9.002 Å, c = 9.552 Å, α = 93.20°, β = 96.99° and γ = 100.45° (Golder et al., Acta Crystallographica E, 2010; COD 2227287). The relaxed volume is 4.3% smaller. In the measured cell, the relaxed fractional coordinates put every atom but H within 0.10 Å of its measured place, and every H within 0.24 Å. A measured place of H is often rough, above all where it was found with X-rays, which hardly see H and put it too near the atom that it is bonded to.", "Measured: volume 11.17 Å³/atom (113 K, diffraction)."], "structure": {"cell": {"a": 4.991, "b": 8.864, "c": 9.461, "alpha": 93.17, "beta": 97.54, "gamma": 100.96}, "sites": [["Ag", "1a", 0, 0, 0], ["Ag", "1h", 0.5, 0.5, 0.5], ["C", "2i", 0.0312, 0.1967, 0.3619], ["C", "2i", 0.0272, 0.3895, 0.1942], ["C", "2i", 0.1155, 0.2567, 0.2377], ["C", "2i", 0.1439, 0.5467, 0.7275], ["C", "2i", 0.1398, 0.7321, 0.5659], ["O", "2i", 0.1664, 0.7992, 0.1898], ["O", "2i", 0.3991, 0.056, 0.8424], ["O", "2i", 0.4267, 0.2395, 0.6691], ["O", "2i", 0.4832, 0.6763, 0.084], ["N", "2i", 0.2306, 0.6064, 0.6098], ["N", "2i", 0.274, 0.1843, 0.1565], ["H", "2i", 0.0967, 0.0949, 0.4009], ["H", "2i", 0.0925, 0.4423, 0.1006], ["H", "2i", 0.2147, 0.4438, 0.759], ["H", "2i", 0.2071, 0.7751, 0.4688], ["H", "2i", 0.3776, 0.2522, 0.0896], ["H", "2i", 0.397, 0.1205, 0.2098], ["Cl", "2i", 0.4557, 0.7942, 0.1911]], "relaxed_in": "r²SCAN+rVV10", "before_relaxation": {"source": "a measured one from the Crystallography Open Database", "space_group": "P-1", "cell": {"a": 5.072, "b": 9.002, "c": 9.552, "alpha": 93.2, "beta": 96.99, "gamma": 100.45}, "sites": [["Ag", "1a", 0, 0, 0], ["Ag", "1h", 0.5, 0.5, 0.5], ["C", "2i", 0.0233, 0.1994, 0.3584], ["C", "2i", 0.0244, 0.3899, 0.1946], ["C", "2i", 0.108, 0.2578, 0.2358], ["C", "2i", 0.1424, 0.5467, 0.7275], ["C", "2i", 0.1435, 0.7298, 0.5694], ["O", "2i", 0.1767, 0.8047, 0.1977], ["O", "2i", 0.4031, 0.0569, 0.8386], ["O", "2i", 0.4282, 0.2384, 0.6705], ["O", "2i", 0.4844, 0.6829, 0.0885], ["N", "2i", 0.2316, 0.6041, 0.6112], ["N", "2i", 0.2619, 0.1836, 0.1532], ["H", "2i", 0.0804, 0.1114, 0.3917], ["H", "2i", 0.0824, 0.4353, 0.1134], ["H", "2i", 0.1983, 0.457, 0.7573], ["H", "2i", 0.1997, 0.771, 0.4861], ["H", "2i", 0.345, 0.241, 0.097], ["H", "2i", 0.374, 0.138, 0.199], ["Cl", "2i", 0.4562, 0.7978, 0.1945]]}}, "notes_on_the_results": {"notes": ["DFT reaches this structure both by itself and after a learned potential has taken the relaxation's first steps. No distortion of lower symmetry was looked for, except any that an order of spins or orbitals brings, so the crystal may be unstable against one.", "Through its 4 O and 2 N, Ag1 shares corners with 4 Cl. Through its 2 O and 2 N, Ag2 shares corners with 2 Cl. Through its 4 O, Cl shares corners with 3 Ag. That count leaves out C.", "The strongest bonds, judged by their lengths, form chains, and the shortest contact between those is O–H at 2.09 Å. Between atoms other than H it is Ag–O at 2.76 Å.", "The relaxed crystal is itself among the listed phases, and the Materials Project or the COD lists a sample in its space group.", "No moments survive from a start with parallel spins.", "The band gap is indirect, from the zone-boundary point k = (0.5, −0.5, 0) to the zone-boundary point k = (−0.5, 0.5, 0.5). The least direct gap lies at the zone-boundary point k = (0.5, −0.5, 0). Here k is in the reciprocal axes of the conventional cell."]}, "run_times": {"relaxation_and_ground_state": ["The learned potential PET-MAD, first guess at the structure, which DFT may not use (38 atoms): 22 s on 4 vCPUs (Intel Xeon).", "r²SCAN+rVV10 single point, 2 runs (38 atoms, 24 k-points, spin-polarised): 12 to 16 s each on 16 vCPUs (AMD EPYC).", "r²SCAN+rVV10 relaxation, 4 runs (38 atoms): from 18 s (16 k-points, 8 steps) to 30 s (24 k-points, 12 steps) on 16 vCPUs (AMD EPYC), summing to 92 s.", "r²SCAN+rVV10 single point with band energies, 3 runs (38 atoms, 30 k-points): from 15 s to 43 s (both of those: bands at 45 k-points) on 16 vCPUs, summing to 78 s.", "Together these used 54 vCPU-minutes."]}}